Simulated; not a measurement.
{"formula": "TiSi2", "space_group": "Cmcm", "property": "dilute substitutional solute", "of": {"solute": "W"}, "method": {"name": "r²SCAN supercell, relaxed in a fixed cell and corrected for its strain", "program": "dft", "known_error": "In pure non-magnetic metals, plain r²SCAN missed 22 measured heats of solution by 0.13 eV on average and up to 0.5, 32 changes of volume by 0.6 Å³ and up to 3.8, with transition metals' the worst, and 18 bindings with a vacancy by 0.07 eV and up to 0.2, and all three heats at saturation were 0.3 to 0.7 eV too high; no compound was checked."}, "notes": ["One atom of W took the place of one of Ti or Si in a supercell of 54 atoms that repeats every 9.3 Å, and the atoms were relaxed in the fixed cell. Each of three unlike sites was calculated.", "No site between the atoms was calculated. Each relaxation kept its starting symmetry, so a lower form with less would have been missed. Zero-point motion and the entropy of vibrations are left out.", "An element's sites are numbered in the order in which the structure lists them."], "values": {"replaces": "Ti", "heat_of_solution_from_its_element_eV": 0.28, "chemical_potential_of_the_replaced_atom_for_that_heat_from_its_element_eV": -1.64, "heat_of_solution_at_saturation_eV": 1.22, "change_of_volume_Å3_per_solute_atom": -1.5}, "structure": {"cell": {"a": 3.526, "b": 13.509, "c": 3.567}, "sites": [["Ti", "4c", 0, 0.1032, 0.25], ["Si", "4c", 0, 0.4417, 0.25], ["Si", "4c", 0, 0.7503, 0.25]], "relaxed_in": "r²SCAN", "starting_structure": "a calculated one from the Materials Project"}, "ground_state": {"method": "r²SCAN", "program": "dft", "energy_above_hull_meV_per_atom": 0, "magnetic_order": "none"}, "notes_on_the_results": {"notes": ["Its heat of solution on Ti is 0.28 eV, counted from bcc W (space group Im-3m). That is for the growth of the host that favours the solute most, with a chemical potential, counted from the element at 0 K, of −1.64 eV for Ti, in equilibrium with elemental Si. It would be 1.71 eV on Si1 and 2.27 eV on Si2, in the growth that favours each. At saturation the heat on Ti is 1.22 eV, with chemical potentials, counted from the elements at 0 K, of −0.84 eV for W and −1.54 eV for Ti, in equilibrium with solid WSi₂ from the Materials Project. The higher that is, the less dissolves.", "Relaxing moves the nearest atoms: 10 Si by 0.02 Å outwards on average. By the cell's stress and the host's bulk modulus, each atom of W would shrink the crystal by 1.5 Å³, or 11% of a mean atom's volume. The W has next to no moment."]}, "run_times": {"this_property": ["Choice of a supercell: 3 s on 16 vCPUs (AMD EPYC).", "r²SCAN single point, 9 runs: from 13 s (6 atoms, 1,800 k-points) to 2.1 min (54 atoms, 200 k-points) on 16 vCPUs, summing to 8.7 min.", "r²SCAN relaxation in a fixed cell, 6 runs (54 atoms, 3×3×3 k-mesh): from 24 s (4 steps) to 58 s (6 steps) on 16 vCPUs, summing to 3.6 min.", "Together these used 3.3 vCPU-hours.", "Its runs, timed or not, include those on the perfect crystal, but not any shared ones behind its elements' energies and its competing phases."]}}